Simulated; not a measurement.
{"formula": "PbI2", "space_group": "R-3m", "property": "Bader charges", "method": {"name": "r²SCAN+rVV10, with Bader's analysis of the density", "program": "our DFT code", "known_error": "In our tests on over 100 crystals, our DFT code's and VASP's mean charges of an element differed by 0.01 e in the median, and by about 0.3 e at most, in perchlorates, where our DFT code's match a calculation with all the electrons."}, "notes": ["A Bader charge is not an oxidation state: in a salt it's usually smaller, and in an alloy it also counts how the atoms share the space.", "Our own script averages the atoms' charges, and gives any maximum of the density on a bond between two like atoms of a non-metal or metalloid to those atoms.", "The values leave out spin–orbit coupling.", "The remaining notes are on the crystal's structure and ground state.", "Without spin–orbit coupling, the gap in r²SCAN+rVV10 of a halide of Tl or Pb is typically about 10% too narrow.", "With spin–orbit coupling a gap in r²SCAN+rVV10 is usually too narrow, so it needn't be nearer the real one than the gap without."], "values": {"mean_charges_e": {"Pb": 1.0, "I": -0.5}, "mean_basin_volumes_Å3": {"Pb": 26.7, "I": 49.9}}, "structure": {"cell": {"a": 4.561, "c": 21.282}, "sites": [["Pb", "3a", 0, 0, 0], ["I", "6c", 0, 0, 0.245]], "relaxed_in": "r²SCAN+rVV10", "starting_structure": "a measured one from the Crystallography Open Database"}, "ground_state": {"method": "r²SCAN+rVV10", "program": "our DFT code", "energy_above_hull_meV_per_atom": 0, "magnetic_order": "none"}, "run_times": {"this_property": ["Our DFT code, r²SCAN+rVV10 single point with Bader charges (3 atoms, 320 k-points): 9 s on 4 vCPUs (AMD EPYC)."]}}